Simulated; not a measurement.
{"formula": "Zr2Rh3Ge", "space_group": "P6_3/mmc", "property": "optical response and colour of a metal", "method": {"name": "r²SCAN", "program": "dft", "known_error": "In our tests on 21 metals, its reflectance near 633 nm missed the measured one by 4 percentage points in the median, but by 19 to 28 in copper, TiN and AuAl₂, and in an earlier test by 38 in VN."}, "notes": ["The spectrum is that of independent particles, without local fields or spin–orbit coupling. The free electrons' damping isn't calculated, but taken as 0.1 eV. The transitions between bands are smeared by 0.1 eV, and their lifetimes, which would smooth peaks and dips, are left out.", "A reflectance is a flat surface's at normal incidence, and the colour is that of its mirror reflection in daylight. They and ε are means over polarisations. The film is free-standing and has that mean ε, and the sunlight is AM1.5G. The sphere is far smaller than the wavelength, and a value for a range is a mean over photon energy.", "The lowest plasmon is taken as the first energy at which ε₁ rises through zero with an ε₂ under 2, or under 5 if that zero is sharp. The strongest peak of energy loss can lie far higher. Over 8 eV ε₁ often grazes zero, so the plasmon can be many eV wide, and another zero could have counted. Its energy hasn't been tested against measurement."], "structure": {"cell": {"a": 5.344, "c": 7.895}, "sites": [["Zr", "4f", "1/3", "2/3", 0.0603], ["Rh", "6h", 0.8301, 0.6602, 0.25], ["Ge", "2a", 0, 0, 0]], "relaxed_in": "r²SCAN", "starting_structure": "a calculated one from the Alexandria database"}, "values": {"unscreened_plasma_energy_of_free_electrons_eV": 3.46, "least_unscreened_plasma_energy_over_polarisations_eV": 2.75, "polarisation_of_plasmon_and_onset": "along c", "lowest_plasmon_eV": 17.58, "interband_onset_eV": null, "reflectance_percent": {"450 nm": 56, "550 nm": 61, "633 nm": 63, "650 nm": 64}, "permittivity_at_633_nm": {"ε1": -5.9, "ε2": 29}, "interband_ε2": {"0.5 eV": 73, "0.75 eV": 46, "1 eV": 34, "1.25 eV": 46, "1.5 eV": 40, "2 eV": 27, "3 eV": 18, "5 eV": 9.7}, "plasmonic_quality_−ε1/ε2_at_633_nm": 0.2, "colour_CIELAB": {"L*": 82, "a*": 0, "b*": 4, "C*": 4}, "sunlight_absorbed_by_an_opaque_piece_percent": 38, "daylight_through_a_10_nm_film_percent": 17, "width_of_hyperbolic_range_eV": 0.0, "absorption_of_a_small_sphere_in_water_um2_per_um3": {"400 to 700 nm": 12, "700 to 1350 nm": 3.1}, "mean_interband_ε2_from_800_to_2500_nm": 45}, "ground_state": {"method": "r²SCAN", "program": "dft", "energy_above_hull_meV_per_atom": 99, "magnetic_order": "none"}, "notes_on_the_results": {"notes": ["The free electrons' plasma energy is 3.46 eV (2.8 across c and 4.6 along c). The plasmon is given for light polarised along c, where the crystal conducts best. That polarisation's ε₁ first rises through zero at 2.42 eV, but with an ε₂ of 20 that is too damped to count as a plasmon. The lowest zero that is sharp, or has little loss, is the plasmon at 17.58 eV.", "For light polarised along c, the ε₂ of the transitions between bands is already over 1 at 0.3 eV, the lowest energy that is looked at, so no onset is given. A clear window, in which it stays under 1 just above the plasmon, is looked for only where the plasmon lies under 5 eV.", "The absorption of a small sphere of it in water has no strong, clear peak between 0.5 and 5 eV, but rises to 56 μm² per μm³ by 5 eV. The sphere's plasmon needs ε₁ near −3.5 and a small ε₂.", "From 0.77 eV to 1.72 eV, ε₁ is negative for one polarisation and positive for another, and that is the widest of several such stretches. But to count as hyperbolic it has to be larger in size than ε₂ in both, and no such range is 0.05 eV wide. Within that stretch it comes nearest at 0.88 eV, where ε is 12 + 30i across c and −19 + 56i along c."]}, "run_times": {"this_property": ["r²SCAN single point with independent-particle optics (12 atoms, 384 k-points, 201 bands, k·p interpolation between the k-points): 1.8 min on 4 vCPUs (Intel Xeon)."]}}